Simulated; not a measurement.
{"formula": "CoRu3", "space_group": "P-6m2", "property": "barrier to an atom's migration", "of": {"atom": "Ru", "mechanism": "vacancy", "path": "the easiest"}, "method": {"name": "r²SCAN in a supercell, on paths from nudged elastic bands in the learned potential PET-OMat", "program": "The DFT code, with UPET 0.3.1 and ASE 3.30 for the paths"}, "notes": ["The barrier is the least energy, above the lowest form of one isolated vacancy, at which the hops that were found join into an endless path. The energy to make the vacancy, its binding to other defects, and zero-point motion are left out.", "The supercell has 48 atoms and repeats every 9.3 Å, with the crystal's lattice held. The vacancy is neutral, since the crystal is a metal.", "The potential's own values and the size corrections come from structures that the learned potential PET-OMat relaxed and DFT didn't. The potential was trained on PBE.", "Only hops between Ru's own sites were tried, though in an alloy a path through another element's may be lower.", "Each energy has its own size correction, for the strain between the defect and its periodic copies, which the potential finds in a cell of 288 atoms.", "PET-OMat takes no spins as input, and learned mostly from parallel ones.", "An element's sites are numbered in the order in which the structure lists them.", "Fixed settings of the search for hops, unless a run says otherwise: BFGS relaxes the defect's forms to 0.015 eV/Å or for 150 steps, whichever comes first. A band starts with 5 to 9 images between its ends, and has springs of 1 eV/Å² and the improved tangent. FIRE moves it to 0.3 eV/Å or for 25 steps, and then, with its top image climbing and looser limits for the others, to 0.04 eV/Å or for 80 steps. A band that passes a resting place is split there. A top image that hasn't settled is then moved on its own, by BFGS. A hop is given up if its ends relax to other places, if over 0.12 eV/Å is left on its top image, or if an atom jumps over 2.2 Å between images. In a larger cell BFGS relaxes each form and saddle to 0.01 eV/Å or for 110 steps, with a saddle kept from moving along its band. Any band still running 120 minutes into the search is stopped, and so is any relaxation at 180 minutes.", "Fixed settings of DFT's correction of a hop: it takes up to 10 quasi-Newton steps, which start from the potential's force constants and move no atom over 0.2 Å. They end once the next is predicted to change the energy by under 0.02 eV, or 0.06 after the last that is allowed, and that change is added. A saddle whose first forces reach 0.15 eV/Å (rms) is also tested by a step off it, if any step is left.", "The remaining notes are on the crystal's structure and ground state.", "r²SCAN puts the magnetic metals Cr, Fe and Co too low in energy beside many of their compounds, so one that has been made can seem unstable, most of all where that element is among its competing phases.", "r²SCAN can give a metal moments that are too large, or that the real one lacks, and can choose the wrong order."], "caution": "Some of these results are doubtful; see the notes after them.", "structure": {"cell": {"a": 2.677, "c": 8.337}, "sites": [["Co", "1a", 0, 0, 0], ["Ru", "1b", 0, 0, 0.5], ["Ru", "2h", "1/3", "2/3", 0.2462]], "relaxed_in": "r²SCAN", "starting_structure": "an ordered model of a disordered alloy, made by putting other elements into a structure from the Materials Project or the Crystallography Open Database and relaxing it with the learned potential PET-OMat"}, "values": {"barrier_eV": 2.06, "path_crosses_the_crystal": "in the ab plane", "hops_calculated_in_DFT": [{"between": "Ru2 and Ru2", "length_Å": 2.68, "direction": "along a", "saddle_above_the_lowest_form_eV": 2.06}, {"between": "Ru2 and Ru1", "length_Å": 2.62, "saddle_above_the_lowest_form_eV": 2.24}], "neighbours_of_the_moving_atom": {"at_the_limiting_saddle": "3 Co at 2.33 to 2.71 Å and 3 Ru at 2.38 to 2.51 Å", "nearest_other_atom_there": "Ru at 2.86 Å", "nearest_Co_there_had_they_not_moved": "2.16 to 2.76 Å", "nearest_Co_when_it_is_on_its_lattice_site": "3 at 2.57 Å"}, "size_correction_in_the_barrier_eV": 0.03, "by_the_learned_potential_alone": {"barrier_eV": 2.1, "energies_along_the_limiting_hop_without_size_correction_eV": [0.0, 0.58, 1.64, 2.07, 1.64, 0.58, 0.0], "limiting_hop_bows_by_Å": 0.2}}, "ground_state": {"method": "r²SCAN", "program": "dft", "energy_above_hull_meV_per_atom": 108, "magnetic_order": "ferromagnetic"}, "notes_on_the_results": {"notes": ["As the potential relaxes it, without DFT, the vacancy is lowest at Ru2. It is 0.24 eV higher at Ru1.", "The supercell's net moment is 20.5 μB with the vacancy at rest, and 21.7 at the saddle, where the moving Ru has 0.7. Each was started from one pattern of spins, and other states of the spins or orbitals, which weren't searched, could shift the barrier.", "On the potential's vacancy and saddle, r²SCAN found forces of 0.13 eV/Å (rms). Relaxing them in r²SCAN moved atoms by up to 0.05 Å. That took 1 step for the vacancy and 1 step for the saddle.", "No barrier is given for all three directions, since the lowest path that was found between Ru's own sites needs a hop of 4.11 Å, while Co's lie 2.57 Å from them, so that a cycle of jumps through those, which isn't tried, may be lower.", "In the supercell the potential has 2.07 eV for the saddle that limits its own easiest path, and on the same structures, with no atom moved, a second potential, MACE-MPA-0, has 1.94 eV.", "The search follows a limited number of forms and hops, and can miss a lower path. Of 7 candidate hops, 4 were followed to a saddle."]}, "run_times": {"this_property": ["The learned potential PET-OMat, relaxations and nudged elastic bands for a vacancy's hops (47 atoms, at least 4 paths, minima and saddles relaxed again with 287 atoms): 6.5 min on 16 vCPUs (AMD EPYC).", "The learned potential PET-OMat, finite-difference Hessian to precondition DFT's steps, 3 runs (47 atoms): 21 to 30 s each on 4 vCPUs, summing to 74 s.", "r²SCAN single point, 6 runs (47 atoms, 108 k-points, spin-polarised): 2.4 to 8.3 min each on 16 vCPUs (AMD EPYC), summing to 29 min.", "Together these used 9.5 vCPU-hours."]}}